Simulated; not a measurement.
{"formula": "Ca3Ni4Si4N3", "space_group": "I4/mmm", "property": "relaxed structure and formation energy", "method": {"name": "r²SCAN", "program": "dft", "known_error": "On compounds other than oxides and halides in our tests, it missed measured formation enthalpies by 0.06 eV per atom and volumes by 1.6% on average. Its competing phases and elements may have used any of our builds. Put on one zero, their energies agreed within 0.13 meV per atom in nine of ten, but about one magnetic run in fifty ended in another state."}, "notes": ["A learned potential took the relaxation's first steps, and DFT finished it. No distortion of lower symmetry was looked for, except any that an order of spins or orbitals brings, so the crystal may be unstable against one.", "The hull is built from a list of measured and predicted phases of these elements, in the same method. Most of those were relaxed by a learned potential and then loosely by DFT, which in a few left the potential's cell as it was.", "In our tests the cohesive energies of 22 transition metals missed by 0.4 eV per atom on average, and a compound carries its elements' errors in proportion.", "The states at the Fermi level are averaged over about 0.1 eV.", "A label such as Ca1 counts that element's sites, in the structure's order.", "Our list of phases has no other structure of this formula, so none was compared."], "structure": {"cell": {"a": 3.629, "c": 29.314}, "sites": [["Ca", "2a", 0, 0, 0], ["Ca", "4e", 0, 0, 0.2901], ["Ni", "8g", 0, 0.5, 0.1039], ["Si", "4e", 0, 0, 0.1513], ["Si", "4e", 0, 0, 0.4411], ["N", "2b", 0, 0, 0.5], ["N", "4e", 0, 0, 0.2088]], "relaxed_in": "r²SCAN", "before_relaxation": {"source": "a calculated one, made by putting other elements into a structure from the Materials Project or the Crystallography Open Database and relaxing it with the learned potential PET-OMat", "space_group": "I4/mmm", "cell": {"a": 3.655, "c": 29.47}, "sites": [["Ca", "2a", 0, 0, 0], ["Ca", "4e", 0, 0, 0.2903], ["Ni", "8g", 0, 0.5, 0.1041], ["Si", "4e", 0, 0, 0.1516], ["Si", "4e", 0, 0, 0.4412], ["N", "2b", 0, 0, 0.5], ["N", "4e", 0, 0, 0.2091]]}}, "values": {"formation_energy_eV_per_atom": -0.936, "energy_above_hull_meV_per_atom": 31, "cohesive_energy_eV_per_atom": 5.07, "band_gap_eV": 0.0, "states_at_fermi_level_per_eV_per_atom": 0.26, "unenhanced_sommerfeld_coefficient_mJ_per_K2_per_mol_of_atoms": 0.61, "density_g_per_cm3": 4.38, "volume_Å3_per_atom": 13.79, "magnetic_order": "none", "dimensions_of_bonding": 3, "is_polar": false, "nearest_neighbours_Å": {"Si–N": 1.68, "Ni–Si": 2.24, "Ca–N": 2.38}, "neighbours": {"Ca1": "4 N at 2.57 Å and 8 Si at 3.09 Å", "Ca2": "5 N (1 at 2.38 and 4 at 2.57 Å) and 4 Si at 3.09 Å [CaN₅ square pyramid]", "Ni": "4 Si (2 at 2.24 and 2 at 2.28 Å) and 4 Ni at 2.57 Å", "Si1 and Si2": "1 N at 1.68 to 1.73 Å, 4 Ni at 2.24 to 2.28 Å and 4 Ca at 3.09 Å", "N1": "2 Si at 1.73 Å (180° apart) and 4 Ca at 2.57 Å [NSi₂Ca₄ octahedron]", "N2": "1 Si at 1.68 Å and 5 Ca (1 at 2.38 and 4 at 2.57 Å) [NSiCa₅ octahedron]"}, "shortest_distances_of_other_pairs_Å": {"Si–Si": 3.45, "Ca–Ca": 3.48, "Ca–Ni": 3.55}, "lowest_mixture_of_other_formulas": [{"formula": "CaNi3Si2", "space_group": "Imma", "share_of_atoms": 0.482, "formation_energy_eV_per_atom": -0.614, "structure_is_from": "our own calculations"}, {"formula": "CaSiN2", "space_group": "P2_12_12_1", "share_of_atoms": 0.321, "formation_energy_eV_per_atom": -1.449, "structure_is_from": "our own calculations"}, {"formula": "Ca5Si2N6", "space_group": "C2/c", "share_of_atoms": 0.116, "formation_energy_eV_per_atom": -1.348, "structure_is_from": "the Materials Project"}, {"formula": "CaNi5Si3", "space_group": "Cmcm", "share_of_atoms": 0.08, "formation_energy_eV_per_atom": -0.601, "structure_is_from": "Alexandria"}], "energy_above_that_mixture_meV_per_atom": 31}, "notes_on_the_results": {"notes": ["Through its 4 N, Ca1 shares edges with 4 Ca, and corners with 4 Ca (Ca–N–Ca 180°). Through its 5 N, Ca2 shares edges with 8 Ca, and corners with 4 Ca (Ca–N–Ca 179°). That count leaves out Ni and Si.", "The formation energy is relative to fcc Ca, ferromagnetic fcc Ni, diamond Si and N₂ molecules.", "The CaSiN₂ in the mixture lies 14 meV per atom below a measured form, which is in space group Pbca (COD 4311197).", "No lower state came from starting with parallel spins."]}, "run_times": {"relaxation_and_ground_state": ["r²SCAN single point, 5 runs (14 atoms): from 10 s (49 k-points, spin-polarised) to 17 s (200 k-points, spin-polarised, light settings) on 4 vCPUs (AMD EPYC), summing to 68 s.", "r²SCAN relaxation, 2 runs (14 atoms): 10 s (200 k-points, 6 steps) and 14 s (484 k-points, 4 steps) on 16 vCPUs (AMD EPYC).", "r²SCAN single point with band energies (14 atoms, 256 k-points, bands at 151 k-points): 12 s on 16 vCPUs (AMD EPYC).", "Together these used 14 vCPU-minutes."]}}